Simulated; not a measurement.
{"material": "amorphous SiO₂/largely crystalline HfO₂ with an oxide layer of 50% Be and 50% P", "family": "dipole layers between amorphous silica and largely crystalline hafnia", "design": {"dopant": "Be", "codopant": "P", "share": 50}, "added_cations_1e14_per_cm2": {"Be": 3.63, "P": 3.63}, "method": "Learned potentials made this structure. NEP89 quenched the two films, and PET-MAD relaxed them, and then, with every mass set to 25 u, melted the middle of the stack at 5000 K, held it at 3200 K for 4.5 ps, cooled it to 1400 K in 9 ps and then to 100 K, and relaxed it. r²SCAN at 500 eV (PAW, Γ point, dipole correction) then relaxed it for up to 12 steps, towards 0.12 eV/Å. Atoms tagged 0 stayed where the potentials put them, and those tagged 2 moved as one body. The undoped stacks' and crystalline oxides' values were calculated beforehand in the DFT code, with the same PAW files. A threshold shift is the vacuum step of a blank, which is the same stack with a layer of HfO₂, less this stack's. In trials with P alone, no chain of bonds joined the silica to the hafnia in 3 of 16 cells. The shift of such a cell is that of two separate faces with the oxide between them, and not of a bonded gate stack.", "check_against_measurements": "This method missed its check: for six elements, differences between mean shifts were 0.32 V off, where 0.25 was allowed and predicting no change gives 0.44. That supports a large change's direction, and not its size. The other quantities are unchecked. No measured shift was compared for Be. No measured shift was compared for P.", "limits": "There is no silicon channel, gate metal or fixed charge, and the layer was put at the interface by hand. The potentials have no explicit long-range electrostatics. PET-MAD's energies favour large dipoles more than r²SCAN's do, so it probably exaggerates differences between layers. The slab's free faces can set its gap. The melt's height is fixed by an assumed volume for each oxide, which the added thickness mostly repeats.", "note": "This is one small glass. Its step scatters from glass to glass by 0.6 to 1.2 V, depending on the layer, so only the mean of many is a prediction. A state's shares are as the DFT code divides it among the atoms, and another division would give other shares.", "zero_of_the_shifts": "The blank only adds HfO₂ to HfO₂, which should shift nothing, yet its vacuum step lies 0.26 ± 0.05 V from that of the stack with no layer, for an unknown cause. So the zero of these shifts is unsure by about that much, and those from the blank were mostly more negative than the measured ones. This layer's mean shift is negative from the blank and positive from the stack with no layer, so the calculation doesn't show which way it moves a threshold.", "threshold_shift_of_all_cells_V": {"mean": -0.254, "standard_error": 0.106, "cells": 126, "mean_from_the_stack_with_no_layer": 0.026}, "r2SCAN": {"vacuum_step_hafnia_less_silica_eV": -1.125, "slab_gap_eV": 4.405, "highest_filled_state_shares": {"O": 0.93, "Si": 0.07, "Hf": 0.0, "P": 0.0, "Be": 0.0}, "lowest_empty_state_shares": {"O": 0.39, "Si": 0.0, "Hf": 0.61, "P": 0.0, "Be": 0.0}, "threshold_shift_V": -0.493, "largest_force_left_eV_per_angstrom": 0.1, "dopants": {"Be": {"effective_coordination_number": 2.9, "oxygen_bond_angstrom": 1.567, "share_of_its_oxygens_on_Si": 0.08, "share_of_its_oxygens_on_Hf": 0.92}, "P": {"effective_coordination_number": 3.93, "oxygen_bond_angstrom": 1.53, "share_of_its_oxygens_on_Si": 0.33, "share_of_its_oxygens_on_Hf": 0.53}}, "Si_O_Si_bridges": 44, "oxygens_on_one_Si": 7, "O_O_bonds": 0}, "structure_from_the_learned_potentials": {"cell_angstrom": [10.5, 10.5, 29.0], "elements": "O O O O Si O Si O O O O O Si O O Si Si Si O Si Si O O O Si O Si O O Si O O O Si O O O O O Si Si O O Si O O O O O Si Si O O O O O O Si Si O Si O O O Si Si O O Si O O Si O O Hf Hf O O O O O O O O O Hf Hf O Hf O Hf Hf Hf Hf O O Hf O Hf O O O O O O O O Hf Hf O Hf Hf Hf O O O Hf O O O O O O Hf O Hf O O O O O O Hf Hf O O O Hf O O O O Hf Hf O O P O O O O Be Be O P O P O P Be O O Be O O O", "tags": "1011000011011110101110010000111011011111000100010111010000001110010100101121121211222112121112222122121112122222112222212112111112122121111222121111111111111111111111", "positions_angstrom": [[4.337, 8.498, 9.98], [8.443, 6.073, 7.815], [6.604, 6.094, 12.612], [4.93, 10.389, 11.944], [9.724, 2.888, 8.297], [2.887, 0.908, 8.001], [4.263, 3.494, 6.969], [10.034, 6.24, 5.806], [0.966, 9.208, 9.968], [0.254, 0.212, 12.016], [4.219, 4.968, 6.302], [10.291, 6.527, 10.154], [3.71, 1.74, 9.164], [3.251, 9.162, 16.569], [1.423, 6.111, 12.313], [7.697, 0.242, 5.826], [3.428, 2.586, 12.181], [8.454, 5.959, 6.182], [6.812, 1.493, 11.042], [2.95, 5.638, 12.181], [5.528, 6.189, 13.855], [3.634, 6.554, 8.164], [2.22, 6.694, 6.0], [9.071, 1.859, 12.35], [1.938, 1.7, 6.915], [7.77, 4.581, 5.592], [6.352, 8.117, 6.086], [4.83, 7.526, 5.942], [7.863, 5.825, 10.213], [5.863, 0.248, 10.628], [7.714, 3.801, 11.641], [3.028, 2.708, 6.213], [8.929, 8.786, 8.96], [9.17, 5.728, 9.232], [8.655, 2.882, 7.109], [9.004, 2.203, 9.658], [5.914, 7.08, 15.119], [4.027, 6.354, 13.174], [3.186, 2.126, 10.65], [8.152, 2.354, 11.07], [7.491, 9.409, 8.47], [9.236, 10.458, 5.383], [0.541, 7.594, 7.9], [0.944, 9.323, 11.565], [6.641, 9.567, 5.354], [3.904, 3.24, 8.561], [10.012, 4.357, 8.931], [6.806, 9.677, 9.898], [6.643, 8.289, 7.669], [3.845, 7.113, 9.636], [7.813, 5.405, 11.786], [2.495, 9.326, 11.912], [7.672, 0.173, 7.461], [0.038, 8.168, 12.202], [0.144, 10.117, 7.668], [0.609, 8.67, 5.499], [5.844, 3.1, 6.798], [0.024, 8.908, 8.748], [0.727, 7.261, 6.3], [7.322, 1.73, 5.274], [10.486, 6.611, 11.782], [2.798, 4.04, 12.382], [3.427, 5.943, 10.64], [1.306, 0.767, 5.743], [0.179, 10.134, 6.037], [3.497, 10.297, 12.7], [0.671, 2.4, 7.716], [9.248, 5.821, 12.463], [3.73, 6.478, 6.566], [7.495, 7.1, 5.54], [4.989, 0.831, 9.396], [7.357, 3.101, 6.181], [8.163, 3.59, 18.181], [2.901, 2.53, 18.606], [7.463, 7.099, 23.298], [1.386, 3.426, 19.603], [10.431, 8.714, 20.108], [8.611, 1.849, 23.725], [0.893, 3.594, 15.132], [8.937, 3.6, 21.912], [7.7, 1.843, 19.964], [10.227, 0.08, 18.68], [3.361, 5.345, 23.723], [0.963, 3.596, 21.72], [0.924, 8.848, 23.678], [3.621, 9.227, 18.563], [9.297, 1.891, 18.455], [8.612, 8.847, 23.726], [6.617, 3.559, 19.574], [6.212, 3.601, 21.713], [6.243, 1.256, 16.599], [2.166, 2.97, 16.423], [0.937, 6.92, 19.646], [7.463, 3.599, 23.299], [3.367, 8.852, 23.722], [6.17, 8.85, 23.667], [4.803, 8.851, 22.192], [0.458, 3.224, 17.85], [10.054, 8.85, 22.203], [3.366, 1.85, 23.722], [10.188, 7.208, 18.073], [3.682, 3.599, 21.905], [7.59, 8.885, 19.602], [3.32, 9.644, 14.194], [2.607, 7.442, 18.622], [3.687, 7.1, 21.912], [2.881, 1.286, 12.96], [4.802, 1.851, 22.192], [7.466, 0.098, 23.299], [0.922, 1.851, 23.68], [10.054, 1.85, 22.204], [2.216, 3.598, 23.302], [6.474, 0.214, 19.662], [3.824, 2.954, 15.106], [8.935, 7.102, 21.907], [6.166, 5.35, 23.67], [2.216, 7.099, 23.303], [6.213, 7.098, 21.711], [0.965, 7.102, 21.719], [5.052, 5.306, 19.88], [3.686, 0.102, 21.906], [2.281, 5.254, 19.757], [2.986, 4.727, 16.94], [2.221, 0.099, 23.304], [4.98, 0.348, 18.191], [6.426, 7.157, 19.498], [5.602, 2.813, 17.899], [10.42, 2.101, 20.135], [5.105, 1.905, 20.141], [0.918, 5.354, 23.671], [7.584, 7.131, 17.584], [8.608, 5.352, 23.722], [4.8, 5.349, 22.194], [3.689, 5.739, 18.39], [6.17, 1.852, 23.666], [5.156, 7.152, 17.825], [10.252, 5.262, 19.856], [8.925, 5.519, 18.026], [7.528, 5.499, 19.639], [8.939, 0.099, 21.913], [0.965, 0.098, 21.723], [6.214, 0.098, 21.713], [9.161, 8.966, 18.264], [10.05, 5.352, 22.198], [7.574, 0.289, 15.316], [5.036, 8.844, 20.036], [9.363, 0.377, 12.73], [4.947, 2.817, 12.863], [2.37, 0.896, 15.915], [6.314, 2.518, 14.989], [9.231, 5.125, 16.158], [0.772, 10.182, 19.894], [6.261, 7.131, 16.614], [8.316, 9.916, 12.422], [9.061, 0.282, 15.61], [4.819, 0.362, 15.592], [3.391, 10.316, 15.599], [2.22, 10.085, 19.414], [5.117, 3.21, 14.387], [10.168, 4.265, 15.494], [9.855, 0.401, 14.239], [5.489, 4.688, 14.476], [4.381, 2.012, 18.735], [9.472, 9.471, 16.278], [7.638, 0.41, 17.927], [9.489, 1.53, 16.374]]}, "structure_after_r2SCAN": {"cell_angstrom": [10.5, 10.5, 29.0], "elements": "O O O O Si O Si O O O O O Si O O Si Si Si O Si Si O O O Si O Si O O Si O O O Si O O O O O Si Si O O Si O O O O O Si Si O O O O O O Si Si O Si O O O Si Si O O Si O O Si O O Hf Hf O O O O O O O O O Hf Hf O Hf O Hf Hf Hf Hf O O Hf O Hf O O O O O O O O Hf Hf O Hf Hf Hf O O O Hf O O O O O O Hf O Hf O O O O O O Hf Hf O O O Hf O O O O Hf Hf O O P O O O O Be Be O P O P O P Be O O Be O O O", "tags": "1011000011011110101110010000111011011111000100010111010000001110010100101121121211222112121112222122121112122222112222212112111112122121111222121111111111111111111111", "positions_angstrom": [[4.659, 8.14, 10.161], [8.443, 6.073, 7.815], [6.615, 5.837, 12.584], [5.097, 10.357, 11.926], [9.724, 2.888, 8.297], [2.887, 0.908, 8.001], [4.263, 3.494, 6.969], [10.034, 6.24, 5.806], [1.055, 9.145, 9.893], [0.437, 0.166, 11.885], [4.219, 4.968, 6.302], [10.292, 6.538, 10.148], [3.722, 1.731, 9.159], [3.529, 8.646, 16.363], [1.46, 5.922, 12.239], [7.697, 0.242, 5.826], [3.476, 2.43, 12.198], [8.454, 5.959, 6.182], [6.907, 1.534, 11.007], [2.987, 5.433, 12.177], [5.574, 5.92, 13.837], [3.634, 6.554, 8.164], [2.22, 6.694, 6.0], [9.169, 1.678, 12.381], [1.938, 1.7, 6.915], [7.77, 4.581, 5.592], [6.352, 8.117, 6.086], [4.83, 7.526, 5.942], [7.878, 5.744, 10.217], [5.955, 0.296, 10.606], [8.024, 3.736, 11.697], [3.028, 2.708, 6.213], [8.933, 8.783, 8.959], [9.176, 5.725, 9.23], [8.655, 2.882, 7.109], [9.118, 2.14, 9.665], [6.052, 6.811, 15.061], [4.068, 6.116, 13.187], [3.186, 2.05, 10.654], [8.311, 2.28, 11.096], [7.491, 9.409, 8.47], [9.236, 10.458, 5.383], [0.541, 7.594, 7.9], [1.137, 9.27, 11.472], [6.641, 9.567, 5.354], [3.904, 3.24, 8.561], [10.012, 4.357, 8.931], [6.834, 9.694, 9.884], [6.643, 8.289, 7.669], [3.986, 6.876, 9.684], [7.914, 5.336, 11.79], [2.704, 9.29, 11.679], [7.672, 0.173, 7.461], [0.31, 8.117, 12.206], [0.144, 10.117, 7.668], [0.609, 8.67, 5.499], [5.844, 3.1, 6.798], [0.024, 8.908, 8.748], [0.727, 7.261, 6.3], [7.322, 1.73, 5.274], [10.57, 6.583, 11.764], [2.82, 3.855, 12.472], [3.484, 5.679, 10.627], [1.306, 0.767, 5.743], [0.179, 10.134, 6.037], [3.658, 10.151, 12.622], [0.671, 2.4, 7.716], [9.282, 5.914, 12.473], [3.73, 6.478, 6.566], [7.495, 7.1, 5.54], [5.032, 0.859, 9.392], [7.357, 3.101, 6.181], [8.364, 3.016, 17.995], [3.118, 2.024, 18.465], [7.726, 6.516, 23.123], [1.592, 2.901, 19.452], [10.679, 8.132, 19.916], [8.874, 1.266, 23.55], [1.098, 3.044, 14.933], [9.2, 3.017, 21.738], [7.931, 1.28, 19.806], [10.404, -0.512, 18.478], [3.623, 4.762, 23.548], [1.226, 3.013, 21.545], [1.187, 8.265, 23.503], [3.859, 8.675, 18.373], [9.508, 1.326, 18.301], [8.875, 8.264, 23.551], [6.844, 3.012, 19.412], [6.474, 3.018, 21.538], [6.425, 0.847, 16.419], [2.319, 2.478, 16.297], [1.191, 6.35, 19.474], [7.726, 3.016, 23.124], [3.629, 8.27, 23.547], [6.433, 8.267, 23.492], [5.065, 8.268, 22.017], [0.635, 2.735, 17.698], [10.317, 8.266, 22.028], [3.628, 1.266, 23.546], [10.444, 6.609, 17.881], [3.945, 3.016, 21.73], [7.838, 8.343, 19.381], [3.456, 9.308, 14.01], [2.861, 6.882, 18.471], [3.95, 6.517, 21.738], [2.997, 1.098, 12.968], [5.065, 1.268, 22.017], [7.729, -0.485, 23.124], [1.184, 1.268, 23.505], [10.317, 1.267, 22.03], [2.479, 3.015, 23.127], [6.692, -0.333, 19.467], [4.042, 2.52, 15.091], [9.198, 6.519, 21.732], [6.428, 4.767, 23.495], [2.479, 6.516, 23.128], [6.476, 6.515, 21.536], [1.228, 6.519, 21.544], [5.317, 4.724, 19.736], [3.948, -0.481, 21.73], [2.546, 4.71, 19.645], [3.068, 4.262, 16.825], [2.483, -0.484, 23.129], [5.17, -0.16, 18.004], [6.69, 6.602, 19.347], [5.776, 2.34, 17.749], [10.679, 1.505, 19.952], [5.343, 1.34, 19.963], [1.181, 4.77, 23.496], [7.837, 6.592, 17.404], [8.871, 4.769, 23.547], [5.062, 4.766, 22.019], [3.924, 5.166, 18.258], [6.433, 1.269, 23.491], [5.396, 6.589, 17.706], [10.514, 4.677, 19.683], [9.175, 4.922, 17.824], [7.792, 4.945, 19.445], [9.201, -0.484, 21.738], [1.227, -0.485, 21.548], [6.476, -0.485, 21.538], [9.392, 8.346, 18.033], [10.313, 4.769, 22.023], [7.75, -0.076, 15.101], [5.28, 8.296, 19.85], [9.523, 0.175, 12.572], [5.032, 2.665, 12.793], [2.586, 0.404, 15.859], [6.506, 2.213, 14.841], [9.41, 4.559, 15.942], [0.979, 9.592, 19.66], [6.478, 6.673, 16.514], [8.517, 9.741, 12.089], [9.222, -0.192, 15.431], [5.024, -0.067, 15.394], [3.609, 9.859, 15.46], [2.434, 9.526, 19.186], [5.273, 2.923, 14.334], [10.38, 3.732, 15.28], [10.014, -0.057, 14.062], [5.541, 4.42, 14.508], [4.589, 1.471, 18.573], [9.562, 8.954, 16.055], [7.789, -0.048, 17.719], [9.731, 0.997, 16.23]]}, "run_times": ["melt and quench of 2 cells with the learned potential PET-MAD, 64 runs (166 atoms): 2,256 to 5,092 s each on 4 vCPUs (AMD EPYC, Intel Xeon).", "r²SCAN relaxation, 126 runs (166 atoms): 120 to 810 s each on 16 vCPUs (AMD EPYC, Intel Xeon).", "HSE06 single point, 4 runs (166 atoms): 592 to 668 s each on 16 vCPUs (AMD EPYC, Intel Xeon)."]}